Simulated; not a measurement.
{"series": "Loss of iBu from Ti(iBu)Z3 as a radical, in the gas", "what_changes": "the ligand Z, which stays", "about": "These values are gathered from the members' own records, and the series may have further members that aren't given here. A pair of members is compared in the methods that have both. The methods disagree on it if two put it in opposite orders, each by more than any stated margin, and it's otherwise too close to tell if one is within that margin. Signs are counted likewise. A percentage is null where the mean size is within the margin. Agreement between methods doesn't show that they're right.", "quantities": [{"quantity": "the reaction's enthalpy at 298 K, in kJ/mol", "methods_and_checks": ["Single points, in Gaussian bases, on PBE0-D3(BJ) structures, with shared vibrational and spin–orbit terms. CCSD(T) is in a triple-zeta basis, with MP2's correction to quadruple zeta. A member may never have been made. The check that follows covers only the members that are marked as within it. On 30 measured transition metals' bond enthalpies (nearly all to F, Cl or methyl, and none of them to Zr or Hf), ωB97M-V is off by a mean of 18 kJ/mol (4.8%), and passes the marks that were set beforehand."], "members": [{"member": "Ti(iBu)4 (Z = iBu, isobutyl)", "note": "It's within the check.", "ωB97M-V": 248.5, "PBE0-D3(BJ)": 243.6, "r²SCAN-D4": 248.3, "ωB97M(2)": 257.5}, {"member": "Ti(iBu)Cl3 (Z = Cl)", "note": "It's within the check. ωB97M-V's reaction energy is 26 kJ/mol below CCSD(T)'s 234 (both electronic), so the main value is unsure.", "ωB97M-V": 197.8, "PBE0-D3(BJ)": 202.2, "r²SCAN-D4": 214.7, "ωB97M(2)": 218.6, "CCSD(T)": 224.2}, {"member": "Ti(iBu)(NMe2)3 (Z = NMe2, dimethylamido)", "note": "It's within the check.", "ωB97M-V": 251.6, "PBE0-D3(BJ)": 247.3, "r²SCAN-D4": 250.5, "ωB97M(2)": 269.6, "CCSD(T)": 275.7}, {"member": "Ti(iBu)(OMe)3 (Z = OMe, methoxo)", "note": "It's within the check.", "ωB97M-V": 218.0, "PBE0-D3(BJ)": 217.4, "r²SCAN-D4": 225.5, "ωB97M(2)": 230.8, "CCSD(T)": 236.9}], "agreement": {"margin": 4.0, "all methods": {"on_each_member's_sign": {"agree": 4, "disagree": 0}, "on_each_pair's_order": {"agree": 5, "disagree": 0, "too_close_to_tell": 1}}, "PBE0-D3(BJ) against ωB97M-V": {"on_each_member's_sign": {"agree": 4, "disagree": 0}, "on_each_pair's_order": {"agree": 5, "disagree": 0, "too_close_to_tell": 1}, "mean_difference": -1.35, "mean_absolute_difference_as_percent_of_the_mean_size": 1.6, "mean_absolute_difference_in_changes_between_members_as_percent_of_their_mean_size": 16.5}, "r²SCAN-D4 against ωB97M-V": {"on_each_member's_sign": {"agree": 4, "disagree": 0}, "on_each_pair's_order": {"agree": 5, "disagree": 0, "too_close_to_tell": 1}, "mean_difference": 5.77, "mean_absolute_difference_as_percent_of_the_mean_size": 2.8, "mean_absolute_difference_in_changes_between_members_as_percent_of_their_mean_size": 32.2}, "ωB97M(2) against ωB97M-V": {"on_each_member's_sign": {"agree": 4, "disagree": 0}, "on_each_pair's_order": {"agree": 5, "disagree": 0, "too_close_to_tell": 1}, "mean_difference": 15.2, "mean_absolute_difference_as_percent_of_the_mean_size": 6.6, "mean_absolute_difference_in_changes_between_members_as_percent_of_their_mean_size": 21.2}, "CCSD(T) against ωB97M-V": {"on_each_member's_sign": {"agree": 3, "disagree": 0}, "on_each_pair's_order": {"agree": 3, "disagree": 0}, "mean_difference": 23.1, "mean_absolute_difference_as_percent_of_the_mean_size": 10.4, "mean_absolute_difference_in_changes_between_members_as_percent_of_their_mean_size": 13.9}}}, {"quantity": "the length of the bond that breaks, in Å", "methods_and_checks": ["Relaxed in PBE0-D3(BJ), in the DFT code. On 33 measured gas-phase bond lengths, PBE0-D3(BJ) is off by a mean of 0.009 Å (0.5%), and passes the marks that were set beforehand."], "members": [{"member": "Ti(iBu)4 (Z = iBu, isobutyl)", "PBE0-D3(BJ)": 2.075}, {"member": "Ti(iBu)Cl3 (Z = Cl)", "PBE0-D3(BJ)": 2.009}, {"member": "Ti(iBu)(NMe2)3 (Z = NMe2, dimethylamido)", "PBE0-D3(BJ)": 2.118}, {"member": "Ti(iBu)(OMe)3 (Z = OMe, methoxo)", "PBE0-D3(BJ)": 2.091}]}]}